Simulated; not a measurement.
{"defect": "a dangling bond on Si, backed by two O and one Si", "passivant": "S", "place": "1.4 Å into the amorphous SiO₂ from interface 1, Si(110) under SiO₂", "stack": "SiO₂ on Si(110)", "series": ["one dangling bond's passivants (at H123, a dangling bond on Si, backed by two O and one Si) in a stack of SiO₂ on Si(110), by the passivant", "S on the dangling bonds in a stack of SiO₂ on Si(110)", "S, at the dangling bond that H123 leaves in a stack of SiO₂ on Si(110), and in stacks of the same bonding, by the channel's share of Ge"], "model": "The clean cell has 231 atoms and is 10.9 × 11.5 Å in the plane. It repeats 19 Å of Si and 12 Å of amorphous SiO₂, with no vacuum. In the plane the Si has r²SCAN's lattice constant (a = 5.444 Å). The film is one small, fully bonded network of about 2.3 g/cm³, which stands in for the glass. The channel's atoms with one, two and three bonds to O number 10, 1 and 0 at interface 1, and 10, 0 and 0 at interface 2. The cell is one of 48 networks that were annealed by switching bonds under a model of springs, with six H atoms on chosen sorts of site. The learned potential PET-MAD relaxed the lowest, and r²SCAN chose among eight for a low energy, a clean gap, a small field in the channel and a usual density. The cell was aged until 47 anneals and pushes with PET-MAD proposed nothing that r²SCAN put 0.01 eV lower. r²SCAN then relaxed its atoms and its period. A real interface has many local structures, and this is only one.", "method": "Plane-wave PAW DFT in our DFT code, with waves that fade out about a cutoff of 510 eV and end at 561, the one k-point (¼, ¼, ¼) and 0.01 eV of Gaussian smearing. The meta-GGA r²SCAN and the screened hybrid HSE06 each relaxed all the atoms, at a fixed lattice. The learned potential PET-MAD, which knows no charge, relaxed 12 starts of the bare defect and 78 with the passivant, and proposed their forms. Rough neutral single points, and then the relaxed states' orbitals, suggested which charges could be stable with the Fermi level between about -1.6 and 2.7 eV on HSE06's scale below. No charge past ±4 was tried, nor past ±2 in a cell that differs from the clean one only by an O atom or an added H. r²SCAN relaxed the likeliest forms, and any that were built by rule, with the charge +1, 0 or −1 when bare and +1, 0 or −1 with the passivant. In each charge that the passivated one held, it also relaxed any new form among the lowest two that another learned potential found from those forms and 32 or more distortions. For the passivated defect that search had two rounds, whose starts and forms are counted together, repeats included. The second had more and other distortions, and handed up to twice as many forms to r²SCAN. HSE06 relaxed the lowest of them, and further starts. Each charge's lowest state was then solved again with a free spin and a search for lower electronic states. A charge counts only if it stays at the defect, and its periodic images are removed by this study's own solution of Komsa and Pasquarello's model for layered dielectrics. The single points are only of the charges that HSE06 holds. So small a cell can't show a shallow level. A layer's band edges are calculated apart, in the same functional on a k-mesh, and lined up by the potential at its inner atoms. They are the bulk material's, and lack a thin layer's confinement, though a monolayer's are those of the lone sheet. A crystal's have r²SCAN's shift from spin–orbit coupling, which nothing else has, and a glass's lie in the tails of its bands. No energy has vibrations or temperature.", "known_errors": "Against 10 measured activation energies of H₂'s reaction with dangling bonds and of the H's loss, with zero-point terms, HSE06 was 0.35 eV off on average (16% of their size). That missed our marks, but beat predicting no change between like cases. The others' mean misses were: HISS 0.36 eV (17%), r²SCAN 0.39 eV (18%). At the Si and Ge of a channel, its barriers counted from H₂ in the gas were on average 0.33 eV too low (21%), and its energies to free an H atom 0.48 eV too high (18%). Some of the measured barriers count from H₂ dissolved in the oxide, which could move that first error by 0.1 eV (6%) either way. Those are all in Si, SiGe, SiC or SiO₂, and no other material's, passivant's or step's energy was checked. r²SCAN's anharmonic X–H stretches were on average 2.6% from 12 measured ones, some of them on free surfaces. That failed our check, as it did no better between like cases than predicting no change. Against 10 measured levels of dangling bonds at Si and SiC under SiO₂, HSE06 was 0.58 eV off on average (28% of the gap). That failed our check, as it did no better between like cases than predicting no change. On Si its +1/0 levels were on average 0.31 eV too low (28%), and its 0/−1 levels 0.13 eV too high (12%). On SiC those of a C adatom over a second-layer C, which may not be the measured centre, were 2.01 eV too high (62%). Against 46 measured levels of main-group defects in bulk crystals, placed in the middle of such stacks' channels, HSE06 gave a value for 43, and was 0.13 eV off on average (7% of the gap). That missed our marks, but beat predicting no change between like cases. Against 24 measured levels of transition metals placed likewise, HSE06 was 0.18 eV off on average (13% of the gap). That passed our check. Against 9 measured levels in insulators, which are less surely assigned, HSE06 gave a value for 7, and was 0.54 eV off on average (8% of the insulator's calculated gap), mostly too low. That missed our marks, but beat predicting no change between like cases. Against 36 measured valence offsets at insulators, HSE06 was 0.73 eV off on average (36% of their size), mostly too low. That missed our marks, but beat predicting no change between like cases. HSE06's isotropic hyperfine couplings were a median of 22% from 9 measured ones. That missed our marks, but beat predicting no change between like cases. This stack's HSE06 barrier for holes from Si into amorphous SiO₂, as a mean over its interfaces, is 0.91 eV (20%) under the median of 4 laboratories' measurements. This stack's HSE06 barrier for electrons from the valence edge of Si into amorphous SiO₂, as a mean over its interfaces, is 0.33 eV (8%) under the median of 2 laboratories' measurements. A 4×4 k-mesh moved r²SCAN's formation energies of seven defects by up to 0.03 eV (about 1%) in a stack on Si that is 12 Å wide, and a Si vacancy's by 0.18 eV (about 5%) in one of 11 Å. The search for forms had one round unless the method says two, and it can miss a lower one, above all in a glass. After one round, a harder search put some charge over 0.1 eV lower in r²SCAN in 18 of 70 random defects, by 0.55 eV on average (19% of those formation energies) and up to 1.3. After two, a third round did so in 8 of 50 others, by 0.47 eV on average (23% of those formation energies) and up to 1.0. A state with fewer than two unpaired electrons had our DFT code's light search for lower electronic states, and its standard one lowered none of 180 such states. In 139 defects, VASP's r²SCAN levels on the same structures differed by 0.02 eV on average (0.8% of the first layer's HSE06 gap). In 73 cases drawn at random, a wider search from another seed found a passivated form over 0.1 eV lower in r²SCAN for 21, by up to 3.44 eV (74% of its binding energy). In 69 cases, VASP's r²SCAN binding energy on the same structures differed by 0.03 eV on average (0.5%).", "notes": ["The stack was built round an H atom at this site, so a larger passivant may have less room than one that was there as the insulator grew.", "In each charge the search preferred forms in which the passivant stays as a cap on that atom. One with other bonds can be lower.", "In HSE06 the passivant isn't only a cap, as it also bonds to other atoms: in charge +1, Si113 and Si117; in charge 0, Si117; in charge −1, Si130. Such a charge's energies aren't those of one bond.", "At a level outside the gap of Si, one of the two charges would in time give its carrier to those bands. It stays at the defect here, since this thin cell's gap is wider or its own atoms hold it.", "Bare: The defect may have further levels in its own layer's wider gap, since a charge whose orbital lies in the bands of Si can't be kept on it here.", "With the passivant: The defect may have further levels in its own layer's wider gap, since a charge whose orbital lies in the bands of Si can't be kept on it here."], "conventions": "Edges, levels and orbitals count from each functional's own valence edge of Si, where that layer comes nearest to the bare defect. A built-in field makes that edge vary with depth, which moves any energy that changes the charge. A binding energy is what it takes to remove the passivant, and a reaction energy is negative where passivation gives energy off. A solid element has its r²SCAN structure, a dense k-mesh, and no spin unless it's Cr, Mn, Fe, Co or Ni. An energy at an edge or at mid-gap has the Fermi level there in Si, and each defect in its lowest held charge. Atoms keep their numbers in the clean stack, added ones follow those, and z runs across the layers. Each near atom is at its periodic image nearest the defect, so a bond may cross the cell's edge. An IAO charge is an atom's charge in our DFT code's intrinsic atomic orbitals.", "band_edges_eV": {"HSE06": {"Si": {"valence": 0.0, "conduction": 1.13}, "amorphous SiO₂": {"valence": -3.53, "conduction": 3.94}}, "HISS": {"Si": {"valence": 0.0, "conduction": 1.41}, "amorphous SiO₂": {"valence": -4.02, "conduction": 4.53}}, "TASK": {"Si": {"valence": 0.0, "conduction": 1.0}, "amorphous SiO₂": {"valence": -3.3, "conduction": 5.2}}, "r²SCAN": {"Si": {"valence": 0.0, "conduction": 0.76}, "amorphous SiO₂": {"valence": -2.95, "conduction": 3.41}}, "G₀W₀ from HSE06, in the bulk crystal, on HSE06's scale, with no like correction to the defect's levels": {"known_error": "G₀W₀'s edges aren't shown to be better than the hybrids'. It has no vertex terms or vibrations, its gap of Si is 1.41 eV, or 26% over the 1.12 measured at room temperature, and a start from r²SCAN made seven crystals' gaps 6 to 15% narrower.", "Si": {"valence": -0.55, "conduction": 0.86}}}, "binding_energy_eV": {"against a free S atom": {"with both in charge +1": {"HSE06": 2.96, "HISS": 2.87, "r²SCAN": 3.18}, "with both in charge 0": {"HSE06": 3.18, "HISS": 3.06, "r²SCAN": 3.41}, "with both in charge −1": {"HSE06": 4.75, "HISS": 4.85, "r²SCAN": 4.95}, "at the valence edge": {"HSE06": 2.96, "HISS": 2.87, "r²SCAN": 3.41}, "at mid-gap": {"HSE06": 3.73, "HISS": 3.57, "r²SCAN": 4.08}, "at the conduction edge": {"HSE06": 4.34, "HISS": 4.34, "r²SCAN": 4.46}}}, "reaction_energy_at_mid-gap_eV": {"exchanging atoms with orthorhombic S₈": {"HSE06": -0.88, "HISS": -0.88, "r²SCAN": -1.14}, "from H₂S, giving off H₂": {"HSE06": -0.46, "HISS": -0.38, "r²SCAN": -0.85}}, "effect on the gap of Si": {"bare, it has a deep level in the gap; with the passivant, it has a deep level in the gap": ["HSE06", "HISS"], "bare, it has a deep level in the gap; with the passivant, it has the charge −1 across the gap, as a fixed charge or an ionised acceptor": ["TASK", "r²SCAN"]}, "lowest_held_charges_as_the_Fermi_level_rises_through_that_gap": {"bare": {"HSE06": ["+1", "0"], "HISS": ["+1", "0"], "TASK": ["+1", "0"], "r²SCAN": ["+1", "0"]}, "passivated": {"HSE06": ["+1", "−1"], "HISS": ["+1", "−1"], "TASK": ["−1"], "r²SCAN": ["−1"]}}, "charge_transition_levels_eV": {"bare": {"+1/0": {"HSE06": 0.62, "HISS": 0.77, "TASK": 0.24, "r²SCAN": 0.29}, "0/−1": {"HSE06": 1.54, "HISS": 1.91, "TASK": 1.44, "r²SCAN": 1.25}}, "passivated": {"+1/0, which are never the lowest together in HSE06": {"HSE06": 0.39, "HISS": 0.58, "TASK": 0.09, "r²SCAN": 0.05}, "+1/−1": {"HSE06": 0.18, "HISS": 0.35, "TASK": -0.15, "r²SCAN": -0.12}, "0/−1, which are never the lowest together in HSE06": {"HSE06": -0.04, "HISS": 0.13, "TASK": -0.38, "r²SCAN": -0.29}}}, "agreement_of_the_functionals": {"spread_of_the_binding_energy_at_mid-gap": "0.51 eV, or 14% of HSE06's binding energy", "all_give_the_reaction_with_the_elements_one_sign": true}, "bare_at_mid-gap_in_HSE06": [{"charge": "+1", "net_spin_moment_mu_B": 0, "atoms": [{"atom": "Si122", "bonds_angstrom": {"O228": 1.576, "O189": 1.584, "Si113": 2.294}, "bond_angles_degrees": [116.7, 119.7, 123.3], "iao_charge": 1.4, "iao_charge_in_the_clean_stack": 1.2}], "largest_move_of_a_host_atom_angstrom": {"within 5 Å": 0.57, "beyond": 0.2}, "localised_orbitals": [{"eV": 1.14, "spin": "both", "filling": 0.0, "share_on_the_near_atoms": 0.68, "largest_shares": {"Si122": 0.33, "Si113": 0.08, "Si105": 0.06}}], "included_correction_for_periodic_images_eV": 0.07}], "passivated_in_HSE06": [{"charge": "+1", "net_spin_moment_mu_B": 0, "atoms": [{"atom": "S232", "bonds_angstrom": {"Si117": 2.179, "Si122": 2.262, "Si113": 2.34}, "bond_angles_degrees": [58.4, 91.0, 114.5], "iao_charge": -0.24}, {"atom": "Si122", "bonds_angstrom": {"O189": 1.594, "O228": 1.604, "Si113": 2.247, "S232": 2.262}, "bond_angles_degrees": [62.5, 105.9, 110.4, 114.4, 115.1, 133.9], "iao_charge": 1.28, "iao_charge_in_the_clean_stack": 1.2}, {"atom": "Si113", "bonds_angstrom": {"Si122": 2.247, "Si105": 2.328, "S232": 2.34, "Si118": 2.357}, "bond_angles_degrees": [59.0, 82.7, 107.5, 124.4, 125.1, 137.3], "iao_charge": 0.0, "iao_charge_in_the_clean_stack": -0.22}, {"atom": "Si117", "bonds_angstrom": {"O205": 1.622, "S232": 2.179, "Si119": 2.32, "Si106": 2.337}, "bond_angles_degrees": [95.7, 97.8, 104.5, 114.3, 118.7, 119.0], "iao_charge": 0.67, "iao_charge_in_the_clean_stack": 0.53}], "new_bonds_angstrom": {"Si113–S232": 2.34, "Si117–S232": 2.18, "Si122–S232": 2.26}, "broken_bonds_angstrom": {"Si113–Si117": 3.22}, "largest_move_of_a_host_atom_angstrom": {"within 5 Å": 0.72, "beyond": 0.54}, "included_correction_for_periodic_images_eV": 0.04}, {"charge": "0", "net_spin_moment_mu_B": 1, "atoms": [{"atom": "S232", "bonds_angstrom": {"Si122": 2.133, "Si117": 2.226}, "bond_angles_degrees": [97.5], "iao_charge": -0.37}, {"atom": "Si122", "bonds_angstrom": {"O189": 1.617, "O228": 1.623, "S232": 2.133, "Si113": 2.276}, "bond_angles_degrees": [81.1, 107.1, 109.6, 111.7, 116.4, 127.9], "iao_charge": 1.22, "iao_charge_in_the_clean_stack": 1.2}, {"atom": "Si113", "bonds_angstrom": {"Si122": 2.276, "Si105": 2.315, "Si118": 2.38}, "bond_angles_degrees": [98.3, 118.6, 129.4], "iao_charge": -0.13, "iao_charge_in_the_clean_stack": -0.22}, {"atom": "Si117", "bonds_angstrom": {"O205": 1.662, "S232": 2.226, "Si119": 2.372, "Si106": 2.381}, "bond_angles_degrees": [88.4, 90.6, 97.3, 110.8, 119.3, 129.7], "iao_charge": 0.59, "iao_charge_in_the_clean_stack": 0.53}], "new_bonds_angstrom": {"Si117–S232": 2.23, "Si122–S232": 2.13}, "broken_bonds_angstrom": {"Si113–Si117": 2.67}, "largest_move_of_a_host_atom_angstrom": {"within 5 Å": 0.76, "beyond": 0.14}, "hirshfeld_spins": {"Si113": 0.32, "S232": 0.14, "Si117": 0.12, "Si105": 0.07}, "hyperfine_couplings_MHz": [{"atom": "Si113", "isotope": "Si-29", "isotropic": -173.3, "principal_values": [-265.7, -129.5, -124.7]}, {"atom": "Si117", "isotope": "Si-29", "isotropic": 44.1, "principal_values": [31.6, 50.2, 50.6]}, {"atom": "Si105", "isotope": "Si-29", "isotropic": -26.0, "principal_values": [-42.0, -18.8, -17.3]}, {"atom": "Si106", "isotope": "Si-29", "isotropic": -27.2, "principal_values": [-37.3, -22.9, -21.4]}], "localised_orbitals": [{"eV": 0.84, "spin": "down", "filling": 0.0, "share_on_the_near_atoms": 0.6, "largest_shares": {"Si113": 0.28, "S232": 0.12, "Si117": 0.11, "Si105": 0.06}}], "included_correction_for_periodic_images_eV": 0.0}, {"charge": "−1", "net_spin_moment_mu_B": 0, "atoms": [{"atom": "S232", "bonds_angstrom": {"Si122": 2.071, "Si130": 2.287}, "bond_angles_degrees": [125.8], "iao_charge": -0.49}, {"atom": "Si122", "bonds_angstrom": {"O189": 1.618, "O228": 1.629, "S232": 2.071, "Si113": 2.386}, "bond_angles_degrees": [100.6, 101.4, 108.6, 112.4, 114.4, 118.4], "iao_charge": 1.22, "iao_charge_in_the_clean_stack": 1.2}], "new_bonds_angstrom": {"Si122–S232": 2.07, "Si130–S232": 2.29}, "largest_move_of_a_host_atom_angstrom": {"within 5 Å": 0.74, "beyond": 0.28}, "included_correction_for_periodic_images_eV": 0.11, "near_atoms_angstrom": {"Si122": [1.08, 0.36, 0.49], "Si113": [0.32, 0.36, -1.78], "O189": [1.7, -1.1, 0.82], "S232": [-0.18, 1.1, 1.95], "O228": [2.22, 1.52, 0.42], "Si117": [-0.81, -1.67, -2.1], "O205": [-1.74, -2.16, -0.82], "Si118": [-0.91, 2.37, -1.96], "O193": [-1.86, 2.6, -0.64], "O202": [-1.07, -1.55, 2.66], "Si157": [2.53, -2.35, 0.26], "Si130": [-1.78, -0.08, 3.07], "O175": [-3.09, -0.21, 2.03], "Si154": [2.53, 3.09, 0.31], "O176": [-4.18, 0.1, -0.39], "O226": [3.77, -1.78, -0.6], "Si142": [-4.12, 0.63, 1.14], "O166": [-2.15, -3.58, 1.31], "O227": [3.97, 3.06, -0.44]}}], "higher_forms_with_the_passivant": {"charge +1": {"r²SCAN": [{"eV_higher": 0.14, "net_spin_moment_mu_B": 0, "new_bonds_angstrom": {"Si113–S232": 2.35, "Si118–S232": 2.19, "Si122–S232": 2.29}, "broken_bonds_angstrom": {"Si113–Si118": 3.28}}, {"eV_higher": 0.46, "net_spin_moment_mu_B": 0, "new_bonds_angstrom": {"Si113–S232": 2.44, "Si122–S232": 2.03}}, {"eV_higher": 0.7, "net_spin_moment_mu_B": 0, "new_bonds_angstrom": {"Si106–O205": 1.67, "Si117–Si137": 2.35, "Si117–S232": 2.15, "Si122–S232": 2.13}, "broken_bonds_angstrom": {"Si106–Si117": 3.09, "Si113–Si117": 3.25, "Si137–O205": 3.55}}]}, "charge 0": {"HSE06": [{"eV_higher": 0.08, "net_spin_moment_mu_B": 1, "new_bonds_angstrom": {"Si118–S232": 2.25, "Si122–S232": 2.12}, "broken_bonds_angstrom": {"Si113–Si118": 2.71}}], "r²SCAN": [{"eV_higher": 0.03, "net_spin_moment_mu_B": 1, "new_bonds_angstrom": {"Si118–S232": 2.28, "Si122–S232": 2.12}}, {"eV_higher": 0.1, "net_spin_moment_mu_B": 1, "new_bonds_angstrom": {"Si122–S232": 2.02}}]}, "charge −1": {"r²SCAN": [{"eV_higher": 0.52, "net_spin_moment_mu_B": 0, "new_bonds_angstrom": {"Si117–S232": 2.35, "Si122–S232": 2.1}}]}}, "run_times": ["r²SCAN relaxation in our DFT code, 9 runs (230 to 231 atoms): 48 to 142 s each on 16 vCPUs (AMD EPYC).", "search of the defect's forms with the learned potential PET-MAD, 3 runs (230 to 231 atoms): 171 to 490 s each on 16 vCPUs (AMD EPYC, Intel Xeon).", "r²SCAN single point with a search for lower states in our DFT code, 4 runs (230 to 231 atoms): 84 to 151 s each on 16 vCPUs (AMD EPYC).", "r²SCAN rough single points on the proposed forms in our DFT code, 5 runs (230 to 231 atoms): 22 to 77 s each on 16 vCPUs (AMD EPYC).", "HSE06 relaxation in our DFT code, 4 runs (230 to 231 atoms): 184 to 386 s each on 16 vCPUs (AMD EPYC).", "HSE06 single point with a search for lower states in our DFT code, 4 runs (231 atoms): 30 to 36 s each on one H100.", "HSE06 relaxation in our DFT code (230 atoms): 28 s on one H200.", "HSE06 single point with a search for lower states in our DFT code, 3 runs (230 atoms): 28 to 47 s each on one H200.", "HISS single point with a search for lower states in our DFT code, 3 runs (230 atoms): 53 to 62 s each on one H200.", "HISS single point with a search for lower states in our DFT code, 4 runs (231 atoms): 44 to 59 s each on one H100.", "TASK single point with a search for lower states in our DFT code, 4 runs (230 to 231 atoms): 85 to 161 s each on 16 vCPUs (AMD EPYC).", "r²SCAN relaxation in our DFT code, 19 runs (231 atoms): 11 to 20 s each on one H100.", "relaxations with a learned potential, and not DFT, 6 runs (231 atoms): 4 to 13 s each on one shared H100.", "r²SCAN single point with a search for lower states in our DFT code, 3 runs (231 atoms): 10 to 12 s each on one H100.", "HSE06 relaxation in our DFT code, 4 runs (231 atoms): 14 to 23 s each on one H100.", "TASK single point with a search for lower states in our DFT code, 3 runs (231 atoms): 10 to 12 s each on one H100."]}